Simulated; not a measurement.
{"formula": "YNiCu2", "space_group": "R3m", "property": "plasma frequency and Fermi velocity", "method": {"name": "r²SCAN", "program": "The DFT code and BoltzTraP2 26.3.1", "known_error": "In our tests on 28 metals, its plasma frequencies missed the measured ones by 13% in the median and were mostly too high, most of all in the magnets Fe and FeSn, at 1.7 and 2.6 times the measured."}, "notes": ["BoltzTraP2 interpolated the bands from 1030 irreducible k-points. The sums over the Fermi surface are at 300 K, without spin–orbit coupling. The plasma frequency is Drude's, unscreened. All electrons are taken to have one mean free path λ, which isn't calculated. Correlations that make electrons heavier are left out."], "structure": {"cell": {"a": 4.078, "c": 13.613}, "sites": [["Y", "3a", 0, 0, 0], ["Ni", "3a", 0, 0, 0.2023], ["Cu", "3a", 0, 0, 0.5088], ["Cu", "3a", 0, 0, 0.7987]], "relaxed_in": "r²SCAN", "starting_structure": "a calculated one from the Alexandria database"}, "values": {"plasma_frequency_eV": 4.74, "rms_fermi_velocity_1e5_m_per_s": 5.36, "resistivity_times_mean_free_path_1e-16_ohm_m2": 12.2, "lowest_plasma_frequency_eV": 3.4, "highest_plasma_frequency_eV": 5.28, "resistivity_times_mean_free_path_along_best_axis_1e-16_ohm_m2": 10.1, "resistivity_times_mean_free_path_along_worst_axis_1e-16_ohm_m2": 20.6}, "ground_state": {"method": "r²SCAN", "program": "dft", "energy_above_hull_meV_per_atom": 69, "magnetic_order": "none"}, "notes_on_the_results": {"notes": ["The plasma frequency is 5.28 eV in the ab plane and 3.40 along c, with a root mean square of 4.74. On their own k-mesh, these sums have 0.49 states per eV and atom at the Fermi level.", "The resistivity times λ is 10.1 × 10⁻¹⁶ Ω m² in the ab plane and 20.6 along c, with a harmonic mean of 12.2.", "The remaining notes are on the crystal's structure and ground state.", "Another structure of this formula, one from Alexandria in space group Cmcm, lies 26 meV per atom below the crystal."]}, "run_times": {"this_property": ["r²SCAN single point with band energies, 4 runs (4 atoms, 700 k-points): from 9 s (bands at 144 k-points) to 30 s (bands at 320 k-points) on 4 vCPUs (AMD EPYC), summing to 66 s.", "r²SCAN single point with band energies (4 atoms, 700 k-points, bands at 1,030 k-points): 11 s on 16 vCPUs (AMD EPYC).", "BoltzTraP2, band interpolation and Boltzmann transport, 3 runs (4 atoms, 3 bands): from 7 s (144 irreducible k-points) to 10 s (1,030 irreducible k-points) on 4 vCPUs (Intel Xeon), summing to 25 s.", "Together these used 9.0 vCPU-minutes."]}}